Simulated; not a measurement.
{"formula": "PdTe2Se2", "space_group": "C2/m", "property": "one free layer's structure and bands, and the energy to peel it off the crystal", "method": {"name": "r²SCAN+rVV10", "program": "dft", "known_error": "In our tests its exfoliation energies lay within the wide scatter of measurements for three crystals and 35% under the one measurement for a fourth, and of gapless layers only graphene has been compared, whose work function it put 0.3 eV too low."}, "notes": ["The layer's values leave out spin–orbit coupling.", "The shortest contact between the crystal's layers is Te–Se.", "The layer was relaxed with about 14 Å of vacuum between its images, keeping its symmetry, and wasn't tested for distortions or unstable vibrations. Its cell is converged to about 0.3% by its stress, with any steps made between relaxations in fixed cells.", "The space group and the ground state are the bulk crystal's, as are the sizes of the errors in the later notes, though their warnings about the method hold for the layer too."], "structure": {"free_layer": {"layer_group_in_its_standard_setting": "c2/m11", "cell": {"a": 4.026, "b": 5.486, "gamma": 111.53}, "columns": ["element", "x", "y", "height_Å"], "atoms": [["Pd", 0.0, 0.0, 0.0], ["Te", 0.4036, 0.8072, -1.508], ["Te", 0.5964, 0.1928, 1.508], ["Se", 0.1638, 0.3276, -1.891], ["Se", 0.8362, 0.6724, 1.891]], "relaxed_in": "r²SCAN+rVV10"}, "bulk_crystal": {"cell": {"a": 10.279, "b": 4.048, "c": 6.582, "beta": 96.79}, "sites": [["Pd", "2a", 0, 0, 0], ["Te", "4i", 0.3881, 0, 0.7686], ["Se", "4i", 0.145, 0, 0.7142]], "relaxed_in": "r²SCAN+rVV10", "starting_structure": "a calculated one from the Alexandria database"}}, "values": {"exfoliation_energy_meV_per_Å2": 24.0, "exfoliation_energy_meV_per_atom": 100, "layer_band_gap_eV": 0.0, "layer_states_at_fermi_level_per_eV_per_atom": 0.46, "layer_work_function_eV": 5.01, "layer_magnetic_order": "none", "layer_thickness_between_outermost_nuclei_Å": 3.78, "layer_strain_when_freed_percent": {"least": -0.7, "greatest": -0.5}, "layer_spacing_in_the_crystal_Å": 6.54, "shortest_contact_between_layers_Å": 3.75}, "ground_state": {"method": "r²SCAN+rVV10", "program": "dft", "energy_above_hull_meV_per_atom": 76, "magnetic_order": "none"}, "run_times": {"this_property": ["r²SCAN+rVV10 single point, 8 runs (5 atoms): from 16 s (196 k-points, spin-polarised, cell with vacuum) to 33 s (1,960 k-points) on 16 vCPUs (AMD EPYC), summing to 3.0 min.", "r²SCAN+rVV10 single point, 2 runs (5 atoms, 196 k-points, cell with vacuum): 22 to 25 s each on 4 vCPUs (AMD EPYC).", "r²SCAN+rVV10 relaxation in a fixed cell, 4 runs (5 atoms, 196 k-points, cell with vacuum, 5 steps): 13 to 21 s each on 16 vCPUs (AMD EPYC), summing to 65 s.", "r²SCAN+rVV10 single point with band energies (5 atoms, 196 k-points, bands at 186 k-points, cell with vacuum): 13 s on 16 vCPUs (AMD EPYC).", "Together these used 71 vCPU-minutes."]}}